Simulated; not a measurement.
{"series": "Guests put into the same voids of amorphous TaN, in which only the guest changes", "guest": "Ge", "host": "amorphous TaN", "what": "One extra Ge atom, put in turn into each cell's roomiest void and the roomiest that lies 4.5 Å or more from that, and the lowest way that was found out of the place in which it comes to rest. That can be the site of a host atom, which it has pushed away. These are single hops, often uphill or with neighbours moving too, and not a path across the film.", "method": "Plane-wave PAW DFT in our DFT code, in neutral cells at the host's own lattice, with a Gaussian smearing of 0.1 eV and no vibrational terms. r²SCAN relaxed the atoms to about 0.025 eV/Å, and ran climbing-image elastic bands to 0.06, at the one k-point (¼, ¼, ¼) and without the program's default test that a top has only one unstable direction. Its energies are single points with a search for lower electronic states, on a shifted 2×2×2 mesh, with a smooth cutoff centred on 510 eV, and are extrapolated to no smearing. PBEsol and RPBE have the same structures, scaled to the host's volume in that functional, with no relaxation or search of their own, so a very low barrier can come out negative. They start from r²SCAN's state, or for a foreign guest from V to Ni afresh, with a moment on it.", "search": "The learned potential PET-MAD-S 1.6 let the guest fall, up to six times, to any lower state that it found within 2 Å or behind a barrier under 0.3 eV. It then pulled it in up to 16 directions until it rested in a well 2 Å or more away, and relaxed up to six of those paths. r²SCAN ran up to four of the lowest. From r²SCAN's start, another learned potential then made bands to up to 32 points around the guest, and r²SCAN ran up to three of the lowest. Where r²SCAN met a lower start, both searches proposed again from there, for up to six rounds in all. r²SCAN's lowest band from the last start that moves the guest 1.8 Å or more is given, with any that ends in a well preferred. In 1 of the voids a like guest's result pointed to a much lower path or site, so its path, or its whole structure with this guest in its place, was tried too, with more rounds from any lower start. ", "definitions": "The solution energy is the cell's with the guest, less the host's and that of an atom of the guest's element. Where the host relaxed to a lower state once the guest was taken out, that state is the reference (host_settled_by_eV). The barrier is the path's top over its start, and the top over the element is the sum of those two. Any settling of the glass along the path counts in its top and end. Where the guest's resting place includes the chief moves of a still lower state, which the same cell reached once a guest was taken out in another run, that one is the reference (host_settled_in_another_run_by_eV). An element's reference is its crystal, relaxed in each functional: diamond-type Ge. A rate is (kT/h) exp(−barrier/kT), with that prefactor assumed, for a guest that is already at the start. It ignores the hop back, and so is no rate of diffusion. Neighbours lie within 0.45 Å of the sum of the two covalent radii. Charges and volumes are Bader's, and are null where the program warned of unstable basins at or beside the guest, and for Be, whose charges proved erratic. Moments are Hirshfeld's, and in a host that is otherwise no magnet a small one on the cell alone may be an artefact. atoms_near lists those within 3.6 Å of the guest, by their x, y and z from it in Å. band is at the one k-point, and gives each image's distance of the guest from its start in Å, and its energy in eV. Of the other bands, an unfinished one was usually stopped as too high, so its top is no saddle, and one to no well ends under 0.05 eV below its top. band's_warnings are the program's own codes. estimated_change_at_a_relaxed_volume_eV comes from the pressures and the bulk modulus, and isn't included in any value.", "lab_check": "This missed its check. It rests on three loose measurements of Cu's activation energy, with a mark of 25% on average. The last probably includes the energy of solution, and our mean top over the element is 58% under it. We found no value that we could use for amorphous Ta–N, Ta–Si–N, Ti–Si–N, W–N or a carbide. In 32 scored cases in metallic glasses the same barrier was on average 53% off, and too low in all. So these single hops' barriers and rates shouldn't be taken for those of long-range diffusion. No solution energy was checked.", "known_errors": "Sites differ, so in nitrides and carbides a case's mean solution energy has a standard error of about 0.24 eV (34% of its typical size), and its mean barrier one of 0.23 eV (18%). In other hosts those are 0.16 eV (26%) and 0.18 eV (16%). A missed path leaves a barrier too high, and a missed site leaves a solution energy too high and usually its barrier too low. A settling of the glass that no run exposed counts as binding, and leaves a solution energy too low. The later rounds of the search lowered the first round's top by over 0.1 eV in 161 of 791 voids. In 5% of hops the motion across the top is chiefly the host's, so the barrier of the guest's own step may differ. In 15 cases, a search twice as hard from another seed moved 90 solution energies by a mean of 0.24 eV (31% of their mean size): 22 down and 14 up by over 0.1 eV, and at worst by 2.0. It moved 88 barriers by a mean of 0.29 eV (22% of their mean size): 22 down and 24 up by over 0.1 eV, and at worst by 2.5. It moved those 15 cases' mean barriers by a mean of 0.16 eV (12% of their mean size). Going from the one k-point to the mesh moved 1309 barriers of voids and vacancies by a mean of 0.05 eV (5% of their mean size), and a 3×3×3 mesh then moved 16 voids' barriers by a mean of 0.02 eV (1% of their mean size). VASP's r²SCAN, on the same structures, differed from 23 barriers by a mean of 0.005 eV (0.5% of their mean size). The test of a top's order left 13 voids' barriers unchanged, 12 of them in metallic glasses. Three more, in trial cells of nitrides, gave no comparison, as the repeat found a lower start. No larger cell was tried.", "the_host": {"cells": "3 periodic cells with no surface, chosen from four or five for a low energy and no strong Bragg peak, though so small a cell can be partly ordered or demixed. Learned potentials quenched them from the melt (NEP89, under 1 GPa, at about 600 K/ps; PET-MAD-S 1.6 at about 300 K/ps), with springs to keep hot anions from pairing. The learned PET-MAD-S 1.6 annealed each briefly and kept whichever of 430 or more local disturbances, swaps of unlike atoms among them, lowered it, and r²SCAN relaxed it to about zero stress. Such a glass can still settle further, and a deposited film can be more porous, less pure or crystalline.", "atoms_in_a_cell": {"N": 56, "Ta": 56}, "in_r²SCAN_without_spin": {"density_g_cm3": 13.41, "one_cell's_rough_bulk_modulus_GPa": 250, "states_at_the_Fermi_level_per_eV_and_atom": 0.26, "mean_Bader_charges_e": {"N": -1.7, "Ta": 1.7}}}, "over_the_voids": {"solution_energy_eV": {"count": 6, "mean": {"PBEsol": 0.94, "RPBE": 1.45}, "r²SCAN's_range": [0.1], "r²SCAN's_standard_error": 0.38, "methods'_agreement_beyond_0.05_eV": {"on_each_member's_sign": {"agree": 5, "disagree": 1}, "on_each_pair's_order": {"agree": 15, "disagree": 0}}}, "barrier_eV": {"count": 6, "mean": {"r²SCAN": 2.68, "PBEsol": 2.67, "RPBE": 2.46}, "r²SCAN's_range": [0.98, 4.85], "r²SCAN's_standard_error": 0.68, "methods'_agreement_beyond_0.05_eV": {"on_each_member's_sign": {"agree": 6, "disagree": 0}, "on_each_pair's_order": {"agree": 15, "disagree": 0}}}, "top_over_the_element_eV": {"count": 6, "mean": {"r²SCAN": 4.11, "PBEsol": 3.6, "RPBE": 3.91}, "r²SCAN's_range": [2.22], "r²SCAN's_standard_error": 0.61, "methods'_agreement_beyond_0.05_eV": {"on_each_member's_sign": {"agree": 6, "disagree": 0}, "on_each_pair's_order": {"agree": 15, "disagree": 0}}}}, "voids": [{"cell": 1, "doubts": ["Some of these results are doubtful; see the notes after them."], "solution_energy_eV": {"r²SCAN": 1.04, "PBEsol": 0.61, "RPBE": 1.06}, "barrier_eV": {"r²SCAN": 1.18, "PBEsol": 1.21, "RPBE": 1.31}, "top_over_the_element_eV": {"r²SCAN": 2.22, "PBEsol": 1.82, "RPBE": 2.37}, "end_over_start_eV": {"r²SCAN": 1.13, "PBEsol": 1.23, "RPBE": 1.29}, "log10_of_the_hop's_rate_per_s": {"100 °C": {"r²SCAN": -3.0, "PBEsol": -3.5, "RPBE": -4.8, "spread": 1.8}, "400 °C": {"r²SCAN": 4.3, "PBEsol": 4.1, "RPBE": 3.3, "spread": 1.0}}, "host_settled_by_eV": {"r²SCAN": 0.46}, "in_r²SCAN": {"start's_distance_from_the_void_Å": 0.4, "at_the_start": {"neighbours": {"Ta": {"count": 8, "shortest_Å": 2.55, "mean_Å": 2.86}}, "charge_e": -0.7, "volume_Å³": 18.6, "moment_μB": 0.0}, "host_atoms_displaced_over_1_Å_at_the_start": {}, "rise_in_the_cell's_pressure_on_insertion_GPa": 1.09, "estimated_change_at_a_relaxed_volume_eV": {"solution_energy": -0.07, "barrier": 0.05}, "at_the_top": {"neighbours": {"N": {"count": 1, "shortest_Å": 2.23, "mean_Å": 2.23}, "Ta": {"count": 7, "shortest_Å": 2.56, "mean_Å": 2.8}}, "charge_e": -0.47, "volume_Å³": 17.4, "moment_μB": 0.0, "atoms_near": "N 0.45 -2.15 -0.41; Ta -0.53 -1.24 -2.17; Ta 1.90 0.78 -1.62; N 1.36 1.16 1.98; Ta -0.08 -0.22 2.68; Ta 2.36 -0.54 1.18; Ta -2.42 -0.57 1.10; N -2.09 -1.60 -0.75; N -1.62 1.21 2.17; Ta 0.07 2.68 1.57; Ta -0.55 -2.94 1.20; N 1.16 -2.00 2.37; N -1.50 2.96 0.13; N 1.34 3.09 -0.25; N 2.37 -1.14 -2.14; N -3.34 0.95 -0.13; N 0.40 0.16 -3.46; Ta -0.26 3.17 -1.50"}, "moving_most_across_the_top": "the guest", "at_the_end": {"neighbours": {"N": {"count": 1, "shortest_Å": 2.03, "mean_Å": 2.03}, "Ta": {"count": 7, "shortest_Å": 2.58, "mean_Å": 2.82}}, "charge_e": -0.38, "volume_Å³": 17.6, "moment_μB": 0.0}, "jump_Å": 1.9, "neighbours_left_behind": 4, "other_atoms_that_moved_over_1_Å": ["N 1.3"], "band": [[0.0, 0.0], [0.2, 0.48], [0.4, 0.88], [0.6, 0.83], [0.6, 0.88], [1.0, 1.05], [1.5, 1.19], [1.9, 1.11]], "other_bands'_tops_eV": ["1.91 (unfinished)", "1.92 (unfinished)", "3.29 (unfinished)", "3.47 (unfinished)", "4.00 (unfinished)", "1.91 (unfinished)"], "moved_with_spin": false, "rise_in_the_cell's_pressure_from_start_to_top_GPa": -0.78}, "notes_on_the_results": {"doubts": ["The host settled by 0.5 eV around this guest, so its cell is no longer quite the one that other guests met."]}}, {"cell": 1, "solution_energy_eV": {"r²SCAN": 0.1, "PBEsol": -0.31, "RPBE": 0.25}, "barrier_eV": {"r²SCAN": 4.2, "PBEsol": 4.1, "RPBE": 3.72}, "top_over_the_element_eV": {"r²SCAN": 4.3, "PBEsol": 3.8, "RPBE": 3.97}, "end_over_start_eV": {"r²SCAN": 3.62, "PBEsol": 3.45, "RPBE": 3.19}, "log10_of_the_hop's_rate_per_s": {"100 °C": {"r²SCAN": -43.8, "PBEsol": -42.5, "RPBE": -37.3, "spread": 6.5}, "400 °C": {"r²SCAN": -18.3, "PBEsol": -17.6, "RPBE": -14.7, "spread": 3.6}}, "host_settled_in_another_run_by_eV": {"r²SCAN": 0.23}, "in_r²SCAN": {"start's_distance_from_the_void_Å": 0.7, "at_the_start": {"neighbours": {"Ta": {"count": 7, "shortest_Å": 2.65, "mean_Å": 2.93}}, "charge_e": -0.84, "volume_Å³": 21.5, "moment_μB": 0.0}, "host_atoms_displaced_over_1_Å_at_the_start": {"N": 3}, "rise_in_the_cell's_pressure_on_insertion_GPa": 0.58, "estimated_change_at_a_relaxed_volume_eV": {"solution_energy": -0.01, "barrier": -0.23}, "at_the_top": {"neighbours": {"Ta": {"count": 5, "shortest_Å": 2.43, "mean_Å": 2.64}}, "charge_e": -0.52, "volume_Å³": 18.0, "moment_μB": 0.0}, "moving_most_across_the_top": "the guest", "at_the_end": {"neighbours": {"N": {"count": 1, "shortest_Å": 1.94, "mean_Å": 1.94}, "Ta": {"count": 9, "shortest_Å": 2.57, "mean_Å": 2.96}}, "charge_e": -0.07, "volume_Å³": 16.0, "moment_μB": 0.0}, "jump_Å": 5.18, "neighbours_left_behind": 7, "other_atoms_that_moved_over_1_Å": ["N 3.1", "Ta 1.2"], "band": [[0.0, 0.0], [0.1, 0.45], [0.3, 0.75], [0.5, 1.43], [0.5, 1.63], [0.6, 1.15], [1.1, 1.4], [1.9, 2.39], [2.9, 3.3], [4.0, 4.27], [5.2, 3.58]], "other_bands'_tops_eV": ["4.33", "5.12", "5.12", "5.15", "5.12 (unfinished)", "6.04 (unfinished)"], "moved_with_spin": false, "rise_in_the_cell's_pressure_from_start_to_top_GPa": 2.9}}, {"cell": 2, "solution_energy_eV": {"r²SCAN": 0.78, "PBEsol": 0.18, "RPBE": 0.8}, "barrier_eV": {"r²SCAN": 4.85, "PBEsol": 4.79, "RPBE": 4.37}, "top_over_the_element_eV": {"r²SCAN": 5.63, "PBEsol": 4.98, "RPBE": 5.17}, "end_over_start_eV": {"r²SCAN": 4.66, "PBEsol": 4.71, "RPBE": 4.26}, "log10_of_the_hop's_rate_per_s": {"100 °C": {"r²SCAN": -52.6, "PBEsol": -51.8, "RPBE": -46.1, "spread": 6.5}, "400 °C": {"r²SCAN": -23.2, "PBEsol": -22.7, "RPBE": -19.5, "spread": 3.7}}, "in_r²SCAN": {"start's_distance_from_the_void_Å": 3.1, "at_the_start": {"neighbours": {"Ta": {"count": 7, "shortest_Å": 2.6, "mean_Å": 2.79}}, "charge_e": -0.63, "volume_Å³": 19.7, "moment_μB": 0.0}, "host_atoms_displaced_over_1_Å_at_the_start": {"N": 2}, "rise_in_the_cell's_pressure_on_insertion_GPa": 2.13, "estimated_change_at_a_relaxed_volume_eV": {"solution_energy": -0.09, "barrier": -0.32}, "at_the_top": {"neighbours": {"N": {"count": 1, "shortest_Å": 2.07, "mean_Å": 2.07}, "Ta": {"count": 6, "shortest_Å": 2.48, "mean_Å": 2.67}}, "charge_e": -0.33, "volume_Å³": 15.6, "moment_μB": 0.0, "atoms_near": "N -1.05 1.78 -0.13; N 0.11 -2.28 0.71; Ta 2.09 0.52 1.22; N 2.27 -0.85 -0.59; Ta 0.40 -1.01 -2.26; Ta -1.55 0.66 1.86; Ta -2.02 0.52 -1.54; Ta -1.83 -1.97 0.43; N 0.51 1.24 2.50; N -2.94 0.05 0.36; Ta -0.05 2.93 1.32; Ta 2.07 -2.44 1.00; Ta 2.80 0.94 -1.78; N -1.56 -0.89 -3.06"}, "moving_most_across_the_top": "the guest", "at_the_end": {"neighbours": {"N": {"count": 1, "shortest_Å": 1.98, "mean_Å": 1.98}, "Ta": {"count": 6, "shortest_Å": 2.46, "mean_Å": 2.62}}, "charge_e": -0.38, "volume_Å³": 15.5, "moment_μB": 0.0}, "jump_Å": 2.85, "neighbours_left_behind": 3, "other_atoms_that_moved_over_1_Å": ["N 1.0", "Ta 1.0"], "band": [[0.0, 0.0], [0.1, 0.71], [0.5, 2.57], [1.3, 4.03], [2.1, 4.89], [2.7, 4.66], [2.9, 4.61]], "other_bands'_tops_eV": ["4.95", "5.20 (unfinished)", "6.97 (unfinished)"], "moved_with_spin": false, "rise_in_the_cell's_pressure_from_start_to_top_GPa": 2.66}}, {"cell": 2, "solution_energy_eV": {"r²SCAN": 1.87, "PBEsol": 1.36, "RPBE": 1.86}, "barrier_eV": {"r²SCAN": 0.98, "PBEsol": 0.9, "RPBE": 0.92}, "top_over_the_element_eV": {"r²SCAN": 2.85, "PBEsol": 2.26, "RPBE": 2.78}, "end_over_start_eV": {"r²SCAN": -0.03, "PBEsol": -0.04, "RPBE": 0.03}, "log10_of_the_hop's_rate_per_s": {"100 °C": {"r²SCAN": -0.4, "PBEsol": 0.7, "RPBE": 0.5, "spread": 1.1}, "400 °C": {"r²SCAN": 5.8, "PBEsol": 6.4, "RPBE": 6.3, "spread": 0.6}}, "in_r²SCAN": {"start's_distance_from_the_void_Å": 0.5, "at_the_start": {"neighbours": {"N": {"count": 2, "shortest_Å": 2.0, "mean_Å": 2.01}, "Ta": {"count": 7, "shortest_Å": 2.57, "mean_Å": 2.86}}, "charge_e": 0.37, "volume_Å³": 14.3, "moment_μB": 0.0}, "host_atoms_displaced_over_1_Å_at_the_start": {}, "rise_in_the_cell's_pressure_on_insertion_GPa": 1.49, "estimated_change_at_a_relaxed_volume_eV": {"solution_energy": -0.04, "barrier": 0.01}, "at_the_top": {"neighbours": {"N": {"count": 2, "shortest_Å": 1.94, "mean_Å": 2.03}, "Ta": {"count": 5, "shortest_Å": 2.63, "mean_Å": 2.9}}, "charge_e": 0.41, "volume_Å³": 15.6, "moment_μB": 0.0}, "moving_most_across_the_top": "Ta, 2.7 Å from the guest", "at_the_end": {"neighbours": {"N": {"count": 2, "shortest_Å": 1.85, "mean_Å": 1.91}, "Ta": {"count": 6, "shortest_Å": 2.84, "mean_Å": 3.03}}, "charge_e": 0.93, "volume_Å³": 14.3, "moment_μB": 0.0}, "jump_Å": 2.18, "neighbours_left_behind": 8, "other_atoms_that_moved_over_1_Å": ["Ta 1.4"], "band": [[0.0, 0.0], [0.5, 0.21], [0.8, 0.43], [0.9, 1.0], [0.9, 0.57], [1.0, 0.19], [1.0, 0.13], [1.3, 0.17], [1.8, 0.2], [2.2, 0.05]], "other_bands'_tops_eV": ["1.59", "1.59", "1.91", "1.97", "1.78 (to no well)", "1.88 (unfinished)", "1.89 (unfinished)", "2.33 (unfinished)"], "moved_with_spin": false, "rise_in_the_cell's_pressure_from_start_to_top_GPa": -0.24}}, {"cell": 3, "took_the_site_of_a_host_atom": "N", "solution_energy_eV": {"r²SCAN": 2.19, "PBEsol": 1.74, "RPBE": 2.18}, "end_over_start_eV": {"PBEsol": 1.3, "RPBE": 1.04}, "log10_of_the_hop's_rate_per_s": {"100 °C": {"r²SCAN": -7.5, "PBEsol": -9.8, "RPBE": -6.3, "spread": 3.5}, "400 °C": {"r²SCAN": 1.8, "PBEsol": 0.6, "RPBE": 2.5, "spread": 1.9}}, "in_r²SCAN": {"start's_distance_from_the_void_Å": 1.4, "at_the_start": {"neighbours": {"N": {"count": 1, "shortest_Å": 2.14, "mean_Å": 2.14}, "Ta": {"count": 5, "shortest_Å": 2.64, "mean_Å": 2.69}}, "charge_e": -0.2, "volume_Å³": 17.4, "moment_μB": 0.0}, "host_atoms_displaced_over_1_Å_at_the_start": {"N": 1, "Ta": 1}, "rise_in_the_cell's_pressure_on_insertion_GPa": 2.0, "estimated_change_at_a_relaxed_volume_eV": {"solution_energy": -0.07, "barrier": -0.17}, "at_the_top": {"neighbours": {"N": {"count": 1, "shortest_Å": 2.2, "mean_Å": 2.2}, "Ta": {"count": 6, "shortest_Å": 2.42, "mean_Å": 2.59}}, "charge_e": -0.54, "volume_Å³": 17.1, "moment_μB": 0.0, "atoms_near": "N -0.39 2.04 0.70; Ta -2.08 0.62 1.07; Ta 1.26 -1.58 -1.43; Ta 2.04 -0.80 1.25; Ta -1.50 -0.01 -2.13; Ta -0.58 -1.64 2.11; N 0.76 0.14 2.64; Ta 1.44 1.81 1.59; N -0.74 -2.67 0.44; N 0.54 0.02 -2.90; N -2.78 1.18 -0.82; N 3.17 0.95 0.77; N -0.43 2.84 -2.16"}, "moving_most_across_the_top": "the guest", "at_the_end": {"neighbours": {"N": {"count": 1, "shortest_Å": 1.95, "mean_Å": 1.95}, "Ta": {"count": 6, "shortest_Å": 2.42, "mean_Å": 2.6}}, "charge_e": -0.51, "volume_Å³": 16.6, "moment_μB": 0.0}, "jump_Å": 2.86, "neighbours_left_behind": 4, "other_atoms_that_moved_over_1_Å": ["N 2.0", "Ta 1.0"], "band": [[0.0, 0.0], [0.2, 0.82], [0.3, 0.77], [0.6, 0.6], [1.0, 0.72], [1.4, 1.3], [1.7, 1.3], [1.8, 1.5], [1.9, 1.57], [2.3, 1.46], [2.9, 1.13]], "other_bands'_tops_eV": ["1.58", "2.11", "1.83 (unfinished)", "2.30 (unfinished)", "5.77 (unfinished)"], "moved_with_spin": false, "rise_in_the_cell's_pressure_from_start_to_top_GPa": 1.7}}, {"cell": 3, "took_the_site_of_a_host_atom": "N", "doubts": ["Some of these results are doubtful; see the notes after them."], "barrier_eV": {"PBEsol": 3.31, "RPBE": 3.04}, "end_over_start_eV": {"r²SCAN": 2.02, "PBEsol": 2.08, "RPBE": 1.69}, "log10_of_the_hop's_rate_per_s": {"100 °C": {"r²SCAN": -32.8, "PBEsol": -31.9, "RPBE": -28.2, "spread": 4.6}, "400 °C": {"r²SCAN": -12.2, "PBEsol": -11.7, "RPBE": -9.6, "spread": 2.6}}, "in_r²SCAN": {"start's_distance_from_the_void_Å": 2.0, "at_the_start": {"neighbours": {"Ta": {"count": 6, "shortest_Å": 2.56, "mean_Å": 2.71}}, "charge_e": -0.81, "volume_Å³": 19.6, "moment_μB": 0.0}, "host_atoms_displaced_over_1_Å_at_the_start": {"N": 3, "Ta": 1}, "rise_in_the_cell's_pressure_on_insertion_GPa": 2.34, "estimated_change_at_a_relaxed_volume_eV": {"solution_energy": -0.1, "barrier": -0.11}, "at_the_top": {"neighbours": {"N": {"count": 1, "shortest_Å": 2.31, "mean_Å": 2.31}, "Ta": {"count": 6, "shortest_Å": 2.37, "mean_Å": 2.72}}, "charge_e": -0.72, "volume_Å³": 19.1, "moment_μB": 0.0, "atoms_near": "N 2.14 0.85 0.20; Ta -1.34 -1.54 1.19; Ta 1.00 1.44 -1.62; Ta -2.18 1.45 0.05; Ta 1.99 -1.16 1.28; N 0.18 -0.47 -2.67; Ta -1.61 -1.69 -1.88; N -2.78 0.17 -1.46; N 0.48 -2.42 1.97; N -2.95 -0.29 1.38; Ta 1.36 2.89 0.89; Ta -1.53 1.13 -2.97; Ta 0.43 -3.50 -0.05; N 1.92 0.09 2.99"}, "moving_most_across_the_top": "the guest", "at_the_end": {"neighbours": {"Ta": {"count": 9, "shortest_Å": 2.44, "mean_Å": 2.83}}, "charge_e": -1.08, "volume_Å³": 18.2, "moment_μB": 0.0}, "jump_Å": 3.74, "neighbours_left_behind": 3, "other_atoms_that_moved_over_1_Å": ["N 2.0"], "band": [[0.0, 0.0], [0.1, 0.69], [0.1, 0.87], [1.7, 3.53], [3.0, 2.17], [3.2, 0.09], [3.2, -0.77], [3.2, 0.11], [3.5, -0.02], [3.6, 0.84], [3.7, 2.19]], "band's_warnings": ["neb_end_point"], "other_bands'_tops_eV": ["4.02"], "proposed_paths_that_gave_no_band": 1, "moved_with_spin": false, "rise_in_the_cell's_pressure_from_start_to_top_GPa": 1.08}, "notes_on_the_results": {"doubts": ["Between its ends the band dips 0.8 eV below both, so the barrier isn't that of leaving the lowest state on the way."]}}], "run_times": ["a search for paths on the learned potential PET-MAD-S 1.6 (113 atoms): 6,050 s on 16 vCPUs (AMD EPYC).", "r²SCAN relaxations and elastic bands in our DFT code, for a guest in a void, 10 runs (113 atoms): 24 to 169 s each on one H100.", "searches for saddles and their ends with a learned potential, and not DFT, 6 runs (113 atoms): 22 to 97 s each on one shared H100.", "r²SCAN relaxations and elastic bands in our DFT code, for a guest in a void, 9 runs (113 atoms): 717 to 3,686 s each on 16 vCPUs (AMD EPYC, Intel Xeon, Intel Xeon 6975P-C).", "a search for paths on the learned potential PET-MAD-S 1.6, 4 runs (113 atoms): 2,206 to 3,597 s each on 4 vCPUs (AMD EPYC).", "searches for lower electronic states, and single points in r²SCAN, PBEsol and RPBE, in our DFT code, 4 runs (112 to 113 atoms): 1,632 to 5,688 s each on 16 vCPUs (AMD EPYC, Intel Xeon 6975P-C).", "searches for lower electronic states, and single points in r²SCAN, PBEsol and RPBE, in our DFT code, 5 runs (112 to 113 atoms): 44 to 119 s each on one H100.", "r²SCAN relaxation of an element's crystal in our DFT code (2 atoms): 7 s on 8 vCPUs (AMD EPYC).", "PBEsol relaxation of an element's crystal in our DFT code (2 atoms): 6 s on 8 vCPUs (AMD EPYC).", "RPBE relaxation of an element's crystal in our DFT code (2 atoms): 7 s on 8 vCPUs (AMD EPYC).", "searches for lower electronic states, and single points in r²SCAN, PBEsol and RPBE, in our DFT code (112 atoms): 43 s on one H200."]}